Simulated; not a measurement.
{"property": "migration barrier, by several methods", "host": "HfZrO4", "host_structure": "ordered ferroelectric", "defect": "interstitial Fe", "charge": 0, "unpaired_electrons": 2, "definition": "The highest point of the lowest path that was found on which the guest can travel without end in at least one direction, counted from the defect's lowest form (a form is a relaxed local minimum), at a fixed charge and spin. As for diffusion in equilibrium, the path needn't pass through that form, though a guest that starts there has to get out of it first. The guest may take a host atom's site while that atom stays beside it (within 3.3 Å for the lowest form, unless the path has a lower one, and about 4.7 Å on the way, or 0.3 Å more in the larger cell). It leaves out the energy to form the defect, and any trapping at others. That path is r²SCAN's, for travel along [1 0 0]. A rough first look in r²SCAN tried the charges +3, +2, +1 and 0. This one was taken as the lowest of those over part of the gap. It needn't be the stable one at a given Fermi level.", "in_every_method": "The structures are r²SCAN's, in fixed supercells on the host's r²SCAN lattice, and the other methods' values are at those. A method shares the doubts of those that it builds on. There is no zero-point, thermal or spin–orbit term, and the two functionals have no added dispersion term. The number of unpaired electrons is held.", "check_against_measurements": "The only measured barriers of interstitials in oxides were of H, Li and He in TiO₂, SnO₂ and In₂O₃. The methods agreed far better with each other than with those. The search can miss a lower form or path, which no later method would mend, and a measured barrier can include trapping or be along a harder direction.", "methods": [{"method": "r²SCAN", "program": "dft", "how": "Plane-wave PAW DFT, on the host's r²SCAN lattice, with the supercell fixed and all atoms free. Forms were relaxed from many starts and joined by climbing-image elastic bands, in r²SCAN at 420 eV, in 96 sites with one mean-value k-point. The search then went on from its low forms and hops in 240 sites with the Γ point. In all it took 294 relaxations and 208 bands in r²SCAN. r²SCAN's barrier is from single points on the deciding structures, at 520 eV with one mean-value k-point. Those runs were made earlier, and aren't among the times below.", "known_error": "It missed 5 measured barriers in oxides by 0.42 eV on average (at worst 1.16 too low).", "barrier_eV": 1.71}, {"method": "HSE06", "program": "dft", "how": "r²SCAN's value, plus the change from r²SCAN to HSE06 in self-consistent single points, in 96 sites at 520 eV with one mean-value k-point.", "known_error": "It missed 5 measured barriers in oxides by 0.44 eV on average (at worst 1.17 too low).", "barrier_eV": 1.73}, {"method": "RPA+ on r²SCAN's orbitals", "program": "dft", "how": "r²SCAN's value, plus the change from r²SCAN to exact exchange with random-phase correlation and a local short-range correction, evaluated once on r²SCAN's orbitals. That is for the whole cell of 96 sites at 500 eV, without the cores' correlation, at the one k-point (½, ½, 0).", "known_error": "It missed 5 measured barriers in oxides by 0.47 eV on average (at worst 1.16 too low). Another k-point moved its change by up to 0.24 eV in a test with a small gap, and by 0.03 or less in four others.", "barrier_eV": 1.7, "each_run_with_its_scf": ["114.2 minutes on 60 vCPUs, with 42 GiB", "98.9 minutes on 60 vCPUs, with 42 GiB"]}, {"method": "RPA+ on HSE06's orbitals", "program": "dft", "how": "HSE06's value, plus the change from HSE06 to exact exchange with random-phase correlation and a local short-range correction, evaluated once on HSE06's orbitals. That is for the whole cell of 96 sites at 500 eV, without the cores' correlation, at the one k-point (½, ½, 0).", "known_error": "It missed 5 measured barriers in oxides by 0.47 eV on average (at worst 1.16 too low). Other k-points moved its change by up to 0.05 eV in five hops in Si and Ge.", "barrier_eV": 1.71, "each_run_with_its_scf": ["113.1 minutes on 60 vCPUs, with 66 GiB", "43.2 minutes on 60 vCPUs, with 66 GiB"]}, {"method": "CCSD(T) embedded in RPA+", "program": "dft", "how": "The value in RPA+ on HSE06's orbitals, plus the change when coupled cluster with singles, doubles and perturbative triples replaces it for 64 electrons on and around 1 Fe and 6 O, in the same cell and at the same k-point. It keeps about 8 to 11 virtual natural orbitals for each occupied one, with an MP2 correction for more. The rest of the crystal stays in RPA+.", "known_error": "It missed 5 measured barriers in oxides by 0.46 eV on average (at worst 1.13 too low). A larger region or more virtual orbitals moved it by up to 0.03 eV in five simple closed-shell hops.", "doubts": ["Some of these results are doubtful; see the notes after them."], "barrier_eV": 1.69, "each_run_with_its_scf_and_rpa": ["329.8 minutes on 60 vCPUs, with 66 GiB", "345.6 minutes on 60 vCPUs, with 66 GiB"], "notes_on_the_results": {"doubts": ["The program warned of embedding_open_shell_cut, as given below."]}}], "warnings_in_those_runs": {"correlation_precision": "With these settings, the correlated method runs partly below double precision.", "embedding_open_shell_cut": "Energy differences, such as spin gaps, can be wrong by several tenths of an eV."}, "structures": {"about": "r²SCAN's places in the smaller cell, in Å, of the atoms near the change, at the minimum and then at the saddle, where like atoms are paired by nearness. The saddle needn't lie beside the minimum, so the arrows needn't show a single hop, and an atom's periodic image may be nearer to the guest than the place that is shown. A star marks CCSD(T)'s region.", "unit_cell_ang": [[5.079, 0.0, 0.0], [0.0, 5.051, 0.0], [-0.016, 0.0, 5.266]], "supercell_ang": [[0.032, 0.0, -10.531], [0.016, -10.103, -5.266], [-10.141, 0.0, -5.266]], "atoms": ["Fe* 0.00 0.00 0.00 → 1.11 0.20 -0.83", "O* 1.08 -1.46 -0.85 → 0.85 -1.68 -1.09", "O* 1.67 1.27 -0.12 → 1.99 1.59 0.13", "O* -1.13 0.70 1.41 → -0.92 0.55 1.26", "O* 1.65 0.58 -2.79 → 1.74 0.60 -2.73", "O* -0.89 1.29 -1.35 → -0.76 1.26 -1.34", "O* -1.50 -1.43 -0.60 → -1.56 -1.44 -0.66", "Zr -0.17 -0.45 -2.36 → -0.44 -0.54 -2.40", "Hf 2.40 -0.44 0.81 → 2.54 -0.31 1.05", "Zr -0.20 2.39 0.48 → -0.16 2.29 0.49", "Hf 2.33 2.27 -1.86 → 2.38 2.34 -1.85", "O 1.08 -1.82 1.82 → 1.11 -1.77 1.78", "Zr -0.20 -2.84 0.44 → -0.20 -2.78 0.41", "O 3.61 -1.43 -0.61 → 3.51 -1.39 -0.58", "Hf -2.81 -0.45 0.80 → -2.76 -0.46 0.78", "O 1.62 0.59 2.53 → 1.61 0.63 2.60", "O -1.49 -1.78 2.02 → -1.49 -1.83 1.98", "Zr -0.21 -0.42 3.08 → -0.23 -0.44 3.05"]}, "run_times": ["r²SCAN single point, in the DFT code, 2 runs (97 atoms): 32 to 34 s each on 16 vCPUs (AMD EPYC).", "HSE06 single point, in the DFT code, 2 runs (97 atoms): 235 to 249 s each on 16 vCPUs (AMD EPYC).", "RPA+ single point on r²SCAN's orbitals, in the DFT code, 2 runs (97 atoms): 5,937 to 6,852 s each on 60 vCPUs (Intel Xeon).", "RPA+ single point on HSE06's orbitals, in the DFT code, 2 runs (97 atoms): 2,596 to 6,790 s each on 60 vCPUs (AMD EPYC, Intel Xeon).", "CCSD(T) within RPA+ single point on HSE06's orbitals, in the DFT code, 2 runs (97 atoms): 19,791 to 20,737 s each on 60 vCPUs (Intel Xeon)."]}